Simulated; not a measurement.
{"formula": "Ag2Ge3Br8", "space_group": "C2/m", "property": "electric field gradients and quadrupole couplings", "method": {"name": "r²SCAN+rVV10", "program": "dft", "known_error": "In our tests on 74 crystals, 83 quadrupole couplings of various elements lay typically 10% from the measured ones, and within 25% four times in five, though small ones can be far off."}, "notes": ["The gradients are for atoms at rest. Vzz is the tensor's principal value of largest size. A coupling is the size of eQVzz/h, for the isotope's tabulated quadrupole moment Q (Stone, IAEA, INDC(NDS)-0833, 2021). A site's number counts its element's sites in the structure's order.", "The remaining notes are on the crystal's structure and ground state.", "r²SCAN+rVV10 puts Cu's and Ag's filled d levels too high, so such a compound's gap is typically 1 to 2 eV too narrow, and can close."], "caution": "Some of these results are doubtful; see the notes after them.", "values": {"sites": {"Ag": {"Vzz_1e21_V_per_m2": 0.88, "asymmetry": 0.23}, "Ge1": {"Vzz_1e21_V_per_m2": -0.8, "asymmetry": 0.44, "isotope": "73Ge", "quadrupole_coupling_size_MHz": 3.8, "highest_NQR_line_MHz": 0.624}, "Ge2": {"Vzz_1e21_V_per_m2": -1.07, "asymmetry": 0.28, "isotope": "73Ge", "quadrupole_coupling_size_MHz": 5.09, "highest_NQR_line_MHz": 0.843}, "Br1": {"Vzz_1e21_V_per_m2": 13.3, "asymmetry": 0.02, "Vzz_axis": "along its bonds to Ag and Ge", "isotope": "79Br", "quadrupole_coupling_size_MHz": 99.0, "highest_NQR_line_MHz": 49.5}, "Br2": {"Vzz_1e21_V_per_m2": -13.2, "asymmetry": 0.16, "Vzz_axis": "towards a neighbouring Ag", "isotope": "79Br", "quadrupole_coupling_size_MHz": 98.5, "highest_NQR_line_MHz": 49.5}, "Br3": {"Vzz_1e21_V_per_m2": 11.3, "asymmetry": 0.84, "Vzz_axis": "along its bonds to Ag and Ge", "isotope": "79Br", "quadrupole_coupling_size_MHz": 84.5, "highest_NQR_line_MHz": 46.9}}}, "structure": {"cell": {"a": 13.901, "b": 7.996, "c": 6.914, "beta": 110.13}, "sites": [["Ag", "4i", 0.2448, 0, 0.4925], ["Ge", "2a", 0, 0, 0], ["Ge", "4h", 0, 0.2616, 0.5], ["Br", "4i", 0.1297, 0, 0.7689], ["Br", "4i", 0.3801, 0, 0.2593], ["Br", "8j", 0.1215, 0.2534, 0.2475]], "relaxed_in": "r²SCAN+rVV10", "starting_structure": "a calculated one from the Alexandria database"}, "ground_state": {"method": "r²SCAN+rVV10", "program": "dft", "energy_above_hull_meV_per_atom": 20, "magnetic_order": "none"}, "notes_on_the_results": {"notes": ["By Löwdin's projections, Br1's p orbital along the axis of Vzz holds 1.71 electrons, and the two across it 1.81 each on average; Br2's p orbital along the axis of Vzz holds 1.88 electrons, and the two across it 1.70 each on average; Br3's p orbital along the axis of Vzz holds 1.72 electrons, and the two across it 1.82 each on average. These counts move charge from anions to cations, so they compare only between sites with like neighbours, and to about 0.03 electron. In our tests an imbalance of under 0.2 electron followed the gradient poorly.", "Where the asymmetry is near 1, Vzz's sign and axis say little.", "The remaining notes are on the crystal's structure and ground state.", "The crystal's relaxation moved far from the starting structure."]}, "run_times": {"this_property": ["r²SCAN+rVV10 single point with electric field gradients (13 atoms, 120 k-points): 13 s on 16 vCPUs (Intel Xeon).", "r²SCAN+rVV10 single point (13 atoms, 120 k-points): 21 s on 16 vCPUs (Intel Xeon).", "Together these used 9.1 vCPU-minutes."]}}